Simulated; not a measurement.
{"material": "amorphous Ga₀.₇Ba₀.₃O₁.₃₅ on 4H-SiC", "family": "amorphous insulators on GaN and silicon carbide", "design": {"channel": "4H-SiC", "host": "Ga", "guest": "Ba", "share": 0.3, "nitrogen": 0}, "what": "one periodic stack of amorphous Ga₀.₇Ba₀.₃O₁.₃₅ and 4H-SiC(0001), with two interfaces", "formula": "Ba13Ga30C120H24O70Si120", "method": "Quenched from the melt with the learned potential PET-MAD, and partly relaxed in r²SCAN with the channel's inner planes held. The barriers use this stack's line-up, HSE06 edges for the channel, and dielectric-dependent PBE0 edges for the vibrating glass. The channel is two mirrored halves, whose backs are capped with hydrogen and face each other across a gap.", "check_against_measurements": {"summary": "Barriers for holes were compared with 18 photoemission values from three groups, mostly of simple oxides on GaN. A change of insulator within one group's values was 0.63 eV off, against 1.03 eV for predicting no change, but among the metal oxides alone it was hardly better than predicting no change. Barriers for electrons failed the same check (1.6 eV off, no better than no change), and oxynitrides, the interface's own dipole and the other properties are unchecked.", "properties": {"barrier for holes": {"bar": "missed, with an error in a change of 0.63 eV, where 0.5 was allowed and predicting no change gives 1.03", "least_change_taken_as_resolved": "0.65 eV"}}, "failed": {"barrier for electrons": "an error in a change of 1.63 eV, against a bar of 0.50 and 1.60 for predicting no change"}}, "known_limit": "Against 12 measured cases on GaN and SiC, ten of this method's conduction edges were within about 0.8 eV, as often high as low. MgO's was about 3 eV too low, and that of an oxide of Al and Ti 1.5 eV too high. So a change in the barrier for electrons between insulators was no better than predicting none.", "caveats": ["By our own rule, a cell is partly crystallised if its cations' strongest Bragg peak is over half a perfect crystal's. Glassy ones have 0.15 to 0.4 of it, and some lie between.", "The hybrid's gaps of these glasses can miss those of real films by about 2 eV either way. Silica's is 9.9 eV against a measured 8.9 (Afanas'ev and Stesmans, 2000), and MgO's barriers on GaN are 2.3 eV for holes and 0.1 for electrons, against a measured 1.2 and 2.8 (Supardan and colleagues, 2019)."], "quench_ps": 13.8, "partly_crystallised": false, "strongest_bragg_peak_of_the_cations": 0.203, "barriers_ev": {"electrons": 0.062, "holes": 1.865}, "r2scan_gap_at_one_k_point_ev": 1.232, "largest_force_left_ev_angstrom": 0.287, "structure_from_learned_potential": {"lattice_angstrom": [[9.228, 5.328, 0.0], [-9.228, 5.328, 0.0], [0.0, 0.0, 47.669]], "sites_fractional": [["Si", 0.0013, 0.5017, 0.575], ["Si", 0.1671, 0.8345, 0.5759], ["Si", 0.002, 0.0027, 0.5737], ["Si", 0.1672, 0.3325, 0.5755], ["Si", 0.3304, 0.664, 0.578], ["Si", 0.3354, 0.1682, 0.5746], ["Si", 0.4998, 0.5051, 0.5765], ["Si", 0.6696, 0.8354, 0.575], ["Si", 0.4991, 0.0012, 0.5766], ["Si", 0.6668, 0.3356, 0.5737], ["Si", 0.834, 0.6681, 0.5746], ["Si", 0.8357, 0.1687, 0.5739], ["C", 0.1671, 0.6685, 0.5625], ["C", 0.3341, 1.0, 0.5623], ["C", 0.1682, 0.1673, 0.5613], ["C", 0.3318, 0.5002, 0.5624], ["C", 0.4996, 0.8339, 0.5635], ["C", 0.5004, 0.3362, 0.562], ["C", 0.6684, 0.6689, 0.5619], ["C", 0.8355, 0.0023, 0.5613], ["C", 0.6662, 0.1665, 0.5621], ["C", 0.8343, 0.5018, 0.5615], ["C", 0.001, 0.8349, 0.5621], ["C", 0.0016, 0.3352, 0.5619], ["Si", 0.1671, 0.667, 0.5227], ["Si", 0.3335, 0.9996, 0.5224], ["Si", 0.1671, 0.1671, 0.5219], ["Si", 0.333, 0.5002, 0.5228], ["Si", 0.4993, 0.833, 0.5231], ["Si", 0.4998, 0.3341, 0.5223], ["Si", 0.6666, 0.6668, 0.5223], ["Si", 0.8336, 0.0002, 0.5218], ["Si", 0.666, 0.166, 0.5222], ["Si", 0.8335, 0.5005, 0.522], ["Si", 0.0002, 0.8334, 0.5221], ["Si", 0.0007, 0.334, 0.5222], ["C", 0.1667, 0.5, 0.509], ["C", 0.3333, 0.8333, 0.509], ["C", 0.1667, 1.0, 0.509], ["C", 0.3333, 0.3333, 0.509], ["C", 0.5, 0.6667, 0.509], ["C", 0.5, 0.1667, 0.509], ["C", 0.6667, 0.5, 0.509], ["C", 0.8333, 0.8333, 0.509], ["C", 0.6667, 1.0, 0.509], ["C", 0.8333, 0.3333, 0.509], ["C", 0.0, 0.6667, 0.509], ["C", 0.0, 0.1667, 0.509], ["Si", 0.1667, 0.5, 0.4692], ["Si", 0.3333, 0.8333, 0.4692], ["Si", 0.1667, 1.0, 0.4692], ["Si", 0.3333, 0.3333, 0.4692], ["Si", 0.5, 0.6667, 0.4692], ["Si", 0.5, 0.1667, 0.4692], ["Si", 0.6667, 0.5, 0.4692], ["Si", 0.8333, 0.8333, 0.4692], ["Si", 0.6667, 1.0, 0.4692], ["Si", 0.8333, 0.3333, 0.4692], ["Si", 0.0, 0.6667, 0.4692], ["Si", 0.0, 0.1667, 0.4692], ["C", 0.1667, 0.6667, 0.456], ["C", 0.3333, 0.0, 0.456], ["C", 0.1667, 0.1667, 0.456], ["C", 0.3333, 0.5, 0.456], ["C", 0.5, 0.8333, 0.456], ["C", 0.5, 0.3333, 0.456], ["C", 0.6667, 0.6667, 0.456], ["C", 0.8333, 0.0, 0.456], ["C", 0.6667, 0.1667, 0.456], ["C", 0.8333, 0.5, 0.456], ["C", 0.0, 0.8333, 0.456], ["C", 0.0, 0.3333, 0.456], ["Si", 0.1667, 0.6667, 0.4164], ["Si", 0.3333, 0.0, 0.4164], ["Si", 0.1667, 0.1667, 0.4164], ["Si", 0.3333, 0.5, 0.4164], ["Si", 0.5, 0.8333, 0.4164], ["Si", 0.5, 0.3333, 0.4164], ["Si", 0.6667, 0.6667, 0.4164], ["Si", 0.8333, 0.0, 0.4164], ["Si", 0.6667, 0.1667, 0.4164], ["Si", 0.8333, 0.5, 0.4164], ["Si", 0.0, 0.8333, 0.4164], ["Si", 0.0, 0.3333, 0.4164], ["C", 1.0, 0.5, 0.4033], ["C", 0.1667, 0.8333, 0.4033], ["C", 0.0, 0.0, 0.4033], ["C", 0.1667, 0.3333, 0.4033], ["C", 0.3333, 0.6667, 0.4033], ["C", 0.3333, 0.1667, 0.4033], ["C", 0.5, 0.5, 0.4033], ["C", 0.6667, 0.8333, 0.4033], ["C", 0.5, 1.0, 0.4033], ["C", 0.6667, 0.3333, 0.4033], ["C", 0.8333, 0.6667, 0.4033], ["C", 0.8333, 0.1667, 0.4033], ["Si", 1.0, 0.5, 0.3636], ["Si", 0.1667, 0.8333, 0.3636], ["Si", 0.0, 0.0, 0.3636], ["Si", 0.1667, 0.3333, 0.3636], ["Si", 0.3333, 0.6667, 0.3636], ["Si", 0.3333, 0.1667, 0.3636], ["Si", 0.5, 0.5, 0.3636], ["Si", 0.6667, 0.8333, 0.3636], ["Si", 0.5, 1.0, 0.3636], ["Si", 0.6667, 0.3333, 0.3636], ["Si", 0.8333, 0.6667, 0.3636], ["Si", 0.8333, 0.1667, 0.3636], ["C", 0.1667, 0.6667, 0.3504], ["C", 0.3333, 0.0, 0.3504], ["C", 0.1667, 0.1667, 0.3504], ["C", 0.3333, 0.5, 0.3504], ["C", 0.5, 0.8333, 0.3504], ["C", 0.5, 0.3333, 0.3504], ["C", 0.6667, 0.6667, 0.3504], ["C", 0.8333, 0.0, 0.3504], ["C", 0.6667, 0.1667, 0.3504], ["C", 0.8333, 0.5, 0.3504], ["C", 0.0, 0.8333, 0.3504], ["C", 0.0, 0.3333, 0.3504], ["H", 0.1667, 0.6667, 0.3279], ["H", 0.3333, 0.0, 0.3279], ["H", 0.1667, 0.1667, 0.3279], ["H", 0.3333, 0.5, 0.3279], ["H", 0.5, 0.8333, 0.3279], ["H", 0.5, 0.3333, 0.3279], ["H", 0.6667, 0.6667, 0.3279], ["H", 0.8333, 0.0, 0.3279], ["H", 0.6667, 0.1667, 0.3279], ["H", 0.8333, 0.5, 0.3279], ["H", 0.0, 0.8333, 0.3279], ["H", 0.0, 0.3333, 0.3279], ["Si", 0.9941, 0.499, 0.9986], ["Si", 0.1667, 0.8334, 1.0], ["Si", 0.0038, 0.0031, 0.9998], ["Si", 0.1652, 0.3325, 0.998], ["Si", 0.3312, 0.6669, 0.9998], ["Si", 0.333, 0.1676, 0.9993], ["Si", 0.4992, 0.5022, 0.9989], ["Si", 0.6644, 0.8338, 0.9998], ["Si", 0.4996, 0.0021, 0.9987], ["Si", 0.6673, 0.3383, 0.9996], ["Si", 0.8321, 0.6689, 0.0013], ["Si", 0.8336, 0.1706, 0.0092], ["C", 0.1641, 0.6652, 0.0126], ["C", 0.3342, 0.0012, 0.0127], ["C", 0.1673, 0.1683, 0.0128], ["C", 0.3315, 0.4997, 0.0124], ["C", 0.4994, 0.836, 0.0127], ["C", 0.4995, 0.3355, 0.0126], ["C", 0.6647, 0.6686, 0.0134], ["C", 0.8337, 0.0011, 0.0125], ["C", 0.665, 0.1692, 0.0134], ["C", 0.8313, 0.5014, 0.0135], ["C", 0.0007, 0.8362, 0.0137], ["C", 0.0016, 0.3365, 0.0136], ["Si", 0.1661, 0.6664, 0.0524], ["Si", 0.3333, 0.9998, 0.0524], ["Si", 0.1675, 0.1671, 0.0525], ["Si", 0.3331, 0.4996, 0.0522], ["Si", 0.4991, 0.8333, 0.0525], ["Si", 0.4998, 0.3343, 0.0524], ["Si", 0.6654, 0.6663, 0.0528], ["Si", 0.8335, 0.999, 0.0535], ["Si", 0.6654, 0.1672, 0.0537], ["Si", 0.833, 0.5005, 0.0528], ["Si", 0.0008, 0.8341, 0.0529], ["Si", 0.0016, 0.3352, 0.0536], ["C", 0.1667, 0.5, 0.0659], ["C", 0.3333, 0.8333, 0.0659], ["C", 0.1667, 1.0, 0.0659], ["C", 0.3333, 0.3333, 0.0659], ["C", 0.5, 0.6667, 0.0659], ["C", 0.5, 0.1667, 0.0659], ["C", 0.6667, 0.5, 0.0659], ["C", 0.8333, 0.8333, 0.0659], ["C", 0.6667, 1.0, 0.0659], ["C", 0.8333, 0.3333, 0.0659], ["C", 0.0, 0.6667, 0.0659], ["C", 0.0, 0.1667, 0.0659], ["Si", 0.1667, 0.5, 0.1056], ["Si", 0.3333, 0.8333, 0.1056], ["Si", 0.1667, 1.0, 0.1056], ["Si", 0.3333, 0.3333, 0.1056], ["Si", 0.5, 0.6667, 0.1056], ["Si", 0.5, 0.1667, 0.1056], ["Si", 0.6667, 0.5, 0.1056], ["Si", 0.8333, 0.8333, 0.1056], ["Si", 0.6667, 1.0, 0.1056], ["Si", 0.8333, 0.3333, 0.1056], ["Si", 0.0, 0.6667, 0.1056], ["Si", 0.0, 0.1667, 0.1056], ["C", 0.1667, 0.6667, 0.1189], ["C", 0.3333, 0.0, 0.1189], ["C", 0.1667, 0.1667, 0.1189], ["C", 0.3333, 0.5, 0.1189], ["C", 0.5, 0.8333, 0.1189], ["C", 0.5, 0.3333, 0.1189], ["C", 0.6667, 0.6667, 0.1189], ["C", 0.8333, 0.0, 0.1189], ["C", 0.6667, 0.1667, 0.1189], ["C", 0.8333, 0.5, 0.1189], ["C", 0.0, 0.8333, 0.1189], ["C", 0.0, 0.3333, 0.1189], ["Si", 0.1667, 0.6667, 0.1585], ["Si", 0.3333, 0.0, 0.1585], ["Si", 0.1667, 0.1667, 0.1585], ["Si", 0.3333, 0.5, 0.1585], ["Si", 0.5, 0.8333, 0.1585], ["Si", 0.5, 0.3333, 0.1585], ["Si", 0.6667, 0.6667, 0.1585], ["Si", 0.8333, 0.0, 0.1585], ["Si", 0.6667, 0.1667, 0.1585], ["Si", 0.8333, 0.5, 0.1585], ["Si", 0.0, 0.8333, 0.1585], ["Si", 0.0, 0.3333, 0.1585], ["C", 1.0, 0.5, 0.1716], ["C", 0.1667, 0.8333, 0.1716], ["C", 0.0, 0.0, 0.1716], ["C", 0.1667, 0.3333, 0.1716], ["C", 0.3333, 0.6667, 0.1716], ["C", 0.3333, 0.1667, 0.1716], ["C", 0.5, 0.5, 0.1716], ["C", 0.6667, 0.8333, 0.1716], ["C", 0.5, 1.0, 0.1716], ["C", 0.6667, 0.3333, 0.1716], ["C", 0.8333, 0.6667, 0.1716], ["C", 0.8333, 0.1667, 0.1716], ["Si", 1.0, 0.5, 0.2113], ["Si", 0.1667, 0.8333, 0.2113], ["Si", 0.0, 0.0, 0.2113], ["Si", 0.1667, 0.3333, 0.2113], ["Si", 0.3333, 0.6667, 0.2113], ["Si", 0.3333, 0.1667, 0.2113], ["Si", 0.5, 0.5, 0.2113], ["Si", 0.6667, 0.8333, 0.2113], ["Si", 0.5, 1.0, 0.2113], ["Si", 0.6667, 0.3333, 0.2113], ["Si", 0.8333, 0.6667, 0.2113], ["Si", 0.8333, 0.1667, 0.2113], ["C", 0.1667, 0.6667, 0.2245], ["C", 0.3333, 0.0, 0.2245], ["C", 0.1667, 0.1667, 0.2245], ["C", 0.3333, 0.5, 0.2245], ["C", 0.5, 0.8333, 0.2245], ["C", 0.5, 0.3333, 0.2245], ["C", 0.6667, 0.6667, 0.2245], ["C", 0.8333, 0.0, 0.2245], ["C", 0.6667, 0.1667, 0.2245], ["C", 0.8333, 0.5, 0.2245], ["C", 0.0, 0.8333, 0.2245], ["C", 0.0, 0.3333, 0.2245], ["H", 0.1667, 0.6667, 0.247], ["H", 0.3333, 0.0, 0.247], ["H", 0.1667, 0.1667, 0.247], ["H", 0.3333, 0.5, 0.247], ["H", 0.5, 0.8333, 0.247], ["H", 0.5, 0.3333, 0.247], ["H", 0.6667, 0.6667, 0.247], ["H", 0.8333, 0.0, 0.247], ["H", 0.6667, 0.1667, 0.247], ["H", 0.8333, 0.5, 0.247], ["H", 0.0, 0.8333, 0.247], ["H", 0.0, 0.3333, 0.247], ["O", 0.8317, 0.1619, 0.6088], ["O", 0.8951, 0.474, 0.8815], ["O", 0.1101, 0.7121, 0.8406], ["O", 0.7498, 0.149, 0.7503], ["O", 0.6485, 0.9657, 0.8004], ["O", 0.5115, 0.247, 0.9127], ["Ga", 0.8175, 0.9997, 0.6309], ["Ga", 0.4993, 0.1734, 0.9472], ["O", 0.2925, 0.7991, 0.6636], ["Ga", 0.8474, 0.4975, 0.6292], ["O", 0.2448, 0.2552, 0.6608], ["O", 0.8372, 0.6786, 0.9674], ["Ba", 0.1365, 0.6032, 0.9258], ["O", 0.7819, 0.3393, 0.654], ["O", 0.3413, 0.6724, 0.9655], ["O", 0.1211, 0.897, 0.7709], ["O", 0.2886, 0.4447, 0.7391], ["Ga", 0.2204, 0.6204, 0.8431], ["O", 0.802, 0.4599, 0.8225], ["Ga", 0.9088, 0.5869, 0.8496], ["Ga", 0.4937, 0.8003, 0.8891], ["O", 0.4361, 0.1163, 0.6619], ["O", 0.5052, 0.5193, 0.6097], ["Ba", 0.5992, 0.2404, 0.8609], ["Ga", 0.7439, 0.8085, 0.7361], ["Ga", 0.8886, 0.6252, 0.6947], ["O", 0.5152, 0.0254, 0.9647], ["Ga", 0.2998, 0.0104, 0.7542], ["O", 0.6876, 0.8472, 0.609], ["O", 0.0425, 0.3282, 0.9066], ["Ba", 0.9367, 0.6377, 0.7656], ["O", 0.9981, 0.9968, 0.9651], ["O", 0.3707, 0.6818, 0.8193], ["Ga", 0.4429, 0.6308, 0.726], ["O", 0.4255, 0.984, 0.8417], ["O", 0.3312, 0.1655, 0.609], ["O", 0.5702, 0.8219, 0.7404], ["O", 0.7236, 0.4595, 0.7052], ["O", 0.0503, 0.6513, 0.7134], ["Ga", 0.3169, 0.9504, 0.6391], ["Ga", 0.9818, 0.8734, 0.8843], ["Ba", 0.5076, 0.7524, 0.6506], ["O", 0.661, 0.3288, 0.9656], ["O", 0.6267, 0.9804, 0.9041], ["O", 0.9088, 0.9958, 0.8915], ["Ga", 0.7613, 0.0124, 0.8757], ["O", 0.2876, 0.6568, 0.7155], ["Ba", 0.2435, 0.2612, 0.9211], ["O", 0.8223, 0.9937, 0.7123], ["O", 0.1791, 0.9778, 0.8777], ["O", 0.6093, 0.8539, 0.8557], ["O", 0.4993, 0.0176, 0.612], ["O", 0.8618, 0.7247, 0.8607], ["Ba", 0.2427, 0.3802, 0.7939], ["Ga", 0.1254, 0.4891, 0.732], ["O", 0.6039, 0.6007, 0.7443], ["Ga", 0.0522, 0.0293, 0.774], ["Ga", 0.9482, 0.9567, 0.6922], ["O", 0.9761, 0.4788, 0.9656], ["Ba", 0.645, 0.1767, 0.6992], ["O", 0.9948, 0.4965, 0.6095], ["Ga", 0.681, 0.1734, 0.6306], ["O", 0.7003, 0.0409, 0.6545], ["O", 0.814, 0.1848, 0.8584], ["O", 0.9968, 0.3374, 0.709], ["O", 0.1548, 0.9717, 0.6542], ["Ba", 0.805, 0.8512, 0.8184], ["O", 0.1625, 0.844, 0.6106], ["Ga", 0.9727, 0.3514, 0.8736], ["O", 0.5055, 0.5174, 0.9643], ["Ga", 0.2409, 0.2496, 0.7315], ["O", 0.1055, 0.4264, 0.8441], ["O", 0.1277, 0.0863, 0.7067], ["O", 0.6637, 0.8371, 0.9654], ["Ga", 0.9895, 0.8243, 0.635], ["O", 0.3203, 0.6572, 0.6115], ["Ba", 0.5199, 0.3919, 0.6494], ["O", 0.8659, 0.7746, 0.7097], ["O", 0.0612, 0.4769, 0.7679], ["O", 0.0024, 0.0071, 0.6095], ["O", 0.1476, 0.3185, 0.9647], ["O", 0.2848, 0.1759, 0.7633], ["Ga", 0.5656, 0.4746, 0.7144], ["O", 0.1571, 0.8301, 0.9658], ["Ga", 0.1782, 0.1616, 0.6278], ["Ga", 0.9997, 0.8353, 0.9512], ["O", 0.9729, 0.7698, 0.9163], ["O", 0.0564, 0.1866, 0.7529], ["O", 0.0256, 0.1004, 0.8076], ["O", 0.9281, 0.6492, 0.6568], ["O", 0.8798, 0.9043, 0.6558], ["Ga", 0.2507, 0.8809, 0.8594], ["O", 0.412, 0.2842, 0.7102], ["O", 0.4435, 0.9994, 0.7716], ["O", 0.5078, 0.5844, 0.6923], ["O", 0.8566, 0.8667, 0.7674], ["O", 0.3039, 0.7426, 0.8776], ["Ga", 0.2842, 0.1167, 0.6836], ["O", 0.3388, 0.1681, 0.965], ["O", 0.4757, 0.6521, 0.9118], ["O", 0.1549, 0.3095, 0.6096], ["O", 0.3113, 0.9751, 0.7149], ["Ba", 0.7212, 0.5216, 0.9235], ["Ga", 0.5927, 0.9743, 0.763], ["Ga", 0.9104, 0.1708, 0.7305], ["O", 0.8482, 0.6668, 0.6096], ["Ba", 0.8474, 0.1271, 0.9394], ["O", 0.6756, 0.3371, 0.6084], ["Ga", 0.2376, 0.7895, 0.7006], ["Ba", 0.1276, 0.4526, 0.652], ["Ga", 0.4968, 0.8765, 0.8243], ["Ga", 0.5035, 0.6804, 0.9491], ["Ba", 0.8701, 0.2594, 0.8005]]}, "structure_after_r2scan": {"lattice_angstrom": [[9.228, 5.328, 0.0], [-9.228, 5.328, 0.0], [0.0, 0.0, 47.669]], "sites_fractional": [["Si", 0.0002, 0.4988, 0.5747], ["Si", 0.1673, 0.8329, 0.5762], ["Si", 0.0001, 0.0015, 0.5733], ["Si", 0.1673, 0.3352, 0.5744], ["Si", 0.3318, 0.6651, 0.5776], ["Si", 0.3354, 0.1671, 0.5739], ["Si", 0.4996, 0.5023, 0.5766], ["Si", 0.6692, 0.8326, 0.5742], ["Si", 0.501, 0.9998, 0.576], ["Si", 0.6662, 0.3342, 0.5729], ["Si", 0.8339, 0.6655, 0.5748], ["Si", 0.8348, 0.1657, 0.5737], ["C", 0.1665, 0.6671, 0.5627], ["C", 0.3339, 0.9983, 0.5625], ["C", 0.1675, 0.1672, 0.5612], ["C", 0.3333, 0.5011, 0.5622], ["C", 0.5002, 0.8326, 0.563], ["C", 0.4997, 0.3347, 0.5615], ["C", 0.6679, 0.6658, 0.5618], ["C", 0.8345, 0.0001, 0.5607], ["C", 0.667, 0.1659, 0.5617], ["C", 0.8345, 0.5005, 0.5611], ["C", 0.0011, 0.834, 0.5625], ["C", 0.0003, 0.3332, 0.5614], ["Si", 0.167, 0.6669, 0.5228], ["Si", 0.3334, 0.999, 0.5225], ["Si", 0.1669, 0.167, 0.5218], ["Si", 0.3335, 0.5005, 0.5227], ["Si", 0.4994, 0.8327, 0.5229], ["Si", 0.4997, 0.334, 0.5221], ["Si", 0.6665, 0.6659, 0.5224], ["Si", 0.8334, 0.9999, 0.5216], ["Si", 0.6663, 0.1659, 0.5221], ["Si", 0.8336, 0.5004, 0.5219], ["Si", 0.0002, 0.8332, 0.5223], ["Si", 0.0002, 0.3336, 0.522], ["C", 0.1667, 0.5, 0.509], ["C", 0.3333, 0.8333, 0.509], ["C", 0.1667, 1.0, 0.509], ["C", 0.3333, 0.3333, 0.509], ["C", 0.5, 0.6667, 0.509], ["C", 0.5, 0.1667, 0.509], ["C", 0.6667, 0.5, 0.509], ["C", 0.8333, 0.8333, 0.509], ["C", 0.6667, 1.0, 0.509], ["C", 0.8333, 0.3333, 0.509], ["C", 0.0, 0.6667, 0.509], ["C", 0.0, 0.1667, 0.509], ["Si", 0.1667, 0.5, 0.4692], ["Si", 0.3333, 0.8333, 0.4692], ["Si", 0.1667, 1.0, 0.4692], ["Si", 0.3333, 0.3333, 0.4692], ["Si", 0.5, 0.6667, 0.4692], ["Si", 0.5, 0.1667, 0.4692], ["Si", 0.6667, 0.5, 0.4692], ["Si", 0.8333, 0.8333, 0.4692], ["Si", 0.6667, 1.0, 0.4692], ["Si", 0.8333, 0.3333, 0.4692], ["Si", 0.0, 0.6667, 0.4692], ["Si", 0.0, 0.1667, 0.4692], ["C", 0.1667, 0.6667, 0.456], ["C", 0.3333, 0.0, 0.456], ["C", 0.1667, 0.1667, 0.456], ["C", 0.3333, 0.5, 0.456], ["C", 0.5, 0.8333, 0.456], ["C", 0.5, 0.3333, 0.456], ["C", 0.6667, 0.6667, 0.456], ["C", 0.8333, 0.0, 0.456], ["C", 0.6667, 0.1667, 0.456], ["C", 0.8333, 0.5, 0.456], ["C", 0.0, 0.8333, 0.456], ["C", 0.0, 0.3333, 0.456], ["Si", 0.1667, 0.6667, 0.4164], ["Si", 0.3333, 0.0, 0.4164], ["Si", 0.1667, 0.1667, 0.4164], ["Si", 0.3333, 0.5, 0.4164], ["Si", 0.5, 0.8333, 0.4164], ["Si", 0.5, 0.3333, 0.4164], ["Si", 0.6667, 0.6667, 0.4164], ["Si", 0.8333, 0.0, 0.4164], ["Si", 0.6667, 0.1667, 0.4164], ["Si", 0.8333, 0.5, 0.4164], ["Si", 0.0, 0.8333, 0.4164], ["Si", 0.0, 0.3333, 0.4164], ["C", 1.0, 0.5, 0.4033], ["C", 0.1667, 0.8333, 0.4033], ["C", 0.0, 0.0, 0.4033], ["C", 0.1667, 0.3333, 0.4033], ["C", 0.3333, 0.6667, 0.4033], ["C", 0.3333, 0.1667, 0.4033], ["C", 0.5, 0.5, 0.4033], ["C", 0.6667, 0.8333, 0.4033], ["C", 0.5, 1.0, 0.4033], ["C", 0.6667, 0.3333, 0.4033], ["C", 0.8333, 0.6667, 0.4033], ["C", 0.8333, 0.1667, 0.4033], ["Si", 1.0, 0.5, 0.3636], ["Si", 0.1667, 0.8333, 0.3636], ["Si", 0.0, 0.0, 0.3636], ["Si", 0.1667, 0.3333, 0.3636], ["Si", 0.3333, 0.6667, 0.3636], ["Si", 0.3333, 0.1667, 0.3636], ["Si", 0.5, 0.5, 0.3636], ["Si", 0.6667, 0.8333, 0.3636], ["Si", 0.5, 1.0, 0.3636], ["Si", 0.6667, 0.3333, 0.3636], ["Si", 0.8333, 0.6667, 0.3636], ["Si", 0.8333, 0.1667, 0.3636], ["C", 0.1667, 0.6667, 0.3504], ["C", 0.3333, 0.0, 0.3504], ["C", 0.1667, 0.1667, 0.3504], ["C", 0.3333, 0.5, 0.3504], ["C", 0.5, 0.8333, 0.3504], ["C", 0.5, 0.3333, 0.3504], ["C", 0.6667, 0.6667, 0.3504], ["C", 0.8333, 0.0, 0.3504], ["C", 0.6667, 0.1667, 0.3504], ["C", 0.8333, 0.5, 0.3504], ["C", 0.0, 0.8333, 0.3504], ["C", 0.0, 0.3333, 0.3504], ["H", 0.1667, 0.6667, 0.3279], ["H", 0.3333, 0.0, 0.3279], ["H", 0.1667, 0.1667, 0.3279], ["H", 0.3333, 0.5, 0.3279], ["H", 0.5, 0.8333, 0.3279], ["H", 0.5, 0.3333, 0.3279], ["H", 0.6667, 0.6667, 0.3279], ["H", 0.8333, 0.0, 0.3279], ["H", 0.6667, 0.1667, 0.3279], ["H", 0.8333, 0.5, 0.3279], ["H", 0.0, 0.8333, 0.3279], ["H", 0.0, 0.3333, 0.3279], ["Si", 0.9939, 0.4986, 0.9977], ["Si", 0.168, 0.8318, 0.0001], ["Si", 0.0047, 0.0001, 0.9997], ["Si", 0.1649, 0.3308, 0.9983], ["Si", 0.332, 0.6651, 0.9999], ["Si", 0.3331, 0.1658, 0.9995], ["Si", 0.4992, 0.5, 0.9991], ["Si", 0.6648, 0.8325, 0.9997], ["Si", 0.4989, 0.9986, 0.9991], ["Si", 0.667, 0.3354, 0.0002], ["Si", 0.832, 0.6672, 0.0007], ["Si", 0.8335, 0.1692, 0.0087], ["C", 0.1646, 0.6634, 0.0124], ["C", 0.3341, 0.9997, 0.013], ["C", 0.1672, 0.1664, 0.0128], ["C", 0.3316, 0.4979, 0.0126], ["C", 0.4998, 0.8339, 0.0129], ["C", 0.4994, 0.3338, 0.0128], ["C", 0.6653, 0.6671, 0.0132], ["C", 0.8346, 0.0003, 0.0122], ["C", 0.6649, 0.1664, 0.0136], ["C", 0.8316, 0.5003, 0.0132], ["C", 0.0007, 0.8336, 0.0136], ["C", 0.0008, 0.3356, 0.0132], ["Si", 0.166, 0.6659, 0.0522], ["Si", 0.3331, 0.9994, 0.0525], ["Si", 0.1675, 0.1666, 0.0524], ["Si", 0.3331, 0.4991, 0.0522], ["Si", 0.4991, 0.8329, 0.0525], ["Si", 0.4998, 0.3342, 0.0524], ["Si", 0.6655, 0.666, 0.0526], ["Si", 0.8336, 0.9991, 0.0535], ["Si", 0.6655, 0.1666, 0.0537], ["Si", 0.8331, 0.5005, 0.0526], ["Si", 0.0008, 0.8336, 0.0528], ["Si", 0.0012, 0.335, 0.0534], ["C", 0.1667, 0.5, 0.0659], ["C", 0.3333, 0.8333, 0.0659], ["C", 0.1667, 1.0, 0.0659], ["C", 0.3333, 0.3333, 0.0659], ["C", 0.5, 0.6667, 0.0659], ["C", 0.5, 0.1667, 0.0659], ["C", 0.6667, 0.5, 0.0659], ["C", 0.8333, 0.8333, 0.0659], ["C", 0.6667, 1.0, 0.0659], ["C", 0.8333, 0.3333, 0.0659], ["C", 0.0, 0.6667, 0.0659], ["C", 0.0, 0.1667, 0.0659], ["Si", 0.1667, 0.5, 0.1056], ["Si", 0.3333, 0.8333, 0.1056], ["Si", 0.1667, 1.0, 0.1056], ["Si", 0.3333, 0.3333, 0.1056], ["Si", 0.5, 0.6667, 0.1056], ["Si", 0.5, 0.1667, 0.1056], ["Si", 0.6667, 0.5, 0.1056], ["Si", 0.8333, 0.8333, 0.1056], ["Si", 0.6667, 1.0, 0.1056], ["Si", 0.8333, 0.3333, 0.1056], ["Si", 0.0, 0.6667, 0.1056], ["Si", 0.0, 0.1667, 0.1056], ["C", 0.1667, 0.6667, 0.1189], ["C", 0.3333, 0.0, 0.1189], ["C", 0.1667, 0.1667, 0.1189], ["C", 0.3333, 0.5, 0.1189], ["C", 0.5, 0.8333, 0.1189], ["C", 0.5, 0.3333, 0.1189], ["C", 0.6667, 0.6667, 0.1189], ["C", 0.8333, 0.0, 0.1189], ["C", 0.6667, 0.1667, 0.1189], ["C", 0.8333, 0.5, 0.1189], ["C", 0.0, 0.8333, 0.1189], ["C", 0.0, 0.3333, 0.1189], ["Si", 0.1667, 0.6667, 0.1585], ["Si", 0.3333, 0.0, 0.1585], ["Si", 0.1667, 0.1667, 0.1585], ["Si", 0.3333, 0.5, 0.1585], ["Si", 0.5, 0.8333, 0.1585], ["Si", 0.5, 0.3333, 0.1585], ["Si", 0.6667, 0.6667, 0.1585], ["Si", 0.8333, 0.0, 0.1585], ["Si", 0.6667, 0.1667, 0.1585], ["Si", 0.8333, 0.5, 0.1585], ["Si", 0.0, 0.8333, 0.1585], ["Si", 0.0, 0.3333, 0.1585], ["C", 1.0, 0.5, 0.1716], ["C", 0.1667, 0.8333, 0.1716], ["C", 0.0, 0.0, 0.1716], ["C", 0.1667, 0.3333, 0.1716], ["C", 0.3333, 0.6667, 0.1716], ["C", 0.3333, 0.1667, 0.1716], ["C", 0.5, 0.5, 0.1716], ["C", 0.6667, 0.8333, 0.1716], ["C", 0.5, 1.0, 0.1716], ["C", 0.6667, 0.3333, 0.1716], ["C", 0.8333, 0.6667, 0.1716], ["C", 0.8333, 0.1667, 0.1716], ["Si", 1.0, 0.5, 0.2113], ["Si", 0.1667, 0.8333, 0.2113], ["Si", 0.0, 0.0, 0.2113], ["Si", 0.1667, 0.3333, 0.2113], ["Si", 0.3333, 0.6667, 0.2113], ["Si", 0.3333, 0.1667, 0.2113], ["Si", 0.5, 0.5, 0.2113], ["Si", 0.6667, 0.8333, 0.2113], ["Si", 0.5, 1.0, 0.2113], ["Si", 0.6667, 0.3333, 0.2113], ["Si", 0.8333, 0.6667, 0.2113], ["Si", 0.8333, 0.1667, 0.2113], ["C", 0.1667, 0.6667, 0.2245], ["C", 0.3333, 0.0, 0.2245], ["C", 0.1667, 0.1667, 0.2245], ["C", 0.3333, 0.5, 0.2245], ["C", 0.5, 0.8333, 0.2245], ["C", 0.5, 0.3333, 0.2245], ["C", 0.6667, 0.6667, 0.2245], ["C", 0.8333, 0.0, 0.2245], ["C", 0.6667, 0.1667, 0.2245], ["C", 0.8333, 0.5, 0.2245], ["C", 0.0, 0.8333, 0.2245], ["C", 0.0, 0.3333, 0.2245], ["H", 0.1667, 0.6667, 0.247], ["H", 0.3333, 0.0, 0.247], ["H", 0.1667, 0.1667, 0.247], ["H", 0.3333, 0.5, 0.247], ["H", 0.5, 0.8333, 0.247], ["H", 0.5, 0.3333, 0.247], ["H", 0.6667, 0.6667, 0.247], ["H", 0.8333, 0.0, 0.247], ["H", 0.6667, 0.1667, 0.247], ["H", 0.8333, 0.5, 0.247], ["H", 0.0, 0.8333, 0.247], ["H", 0.0, 0.3333, 0.247], ["O", 0.8301, 0.1513, 0.6085], ["O", 0.9064, 0.4487, 0.8804], ["O", 0.1115, 0.6798, 0.8369], ["O", 0.7456, 0.1063, 0.7494], ["O", 0.6522, 0.9298, 0.7993], ["O", 0.5183, 0.2386, 0.9136], ["Ga", 0.8236, 0.9844, 0.6305], ["Ga", 0.4986, 0.1653, 0.9484], ["O", 0.2903, 0.7519, 0.6664], ["Ga", 0.834, 0.4679, 0.6282], ["O", 0.221, 0.215, 0.6594], ["O", 0.8379, 0.6775, 0.9666], ["Ba", 0.1529, 0.6045, 0.9257], ["O", 0.763, 0.3055, 0.6529], ["O", 0.3445, 0.6699, 0.9657], ["O", 0.1194, 0.8631, 0.7731], ["O", 0.2876, 0.3919, 0.74], ["Ga", 0.2289, 0.5948, 0.8413], ["O", 0.8124, 0.4372, 0.8203], ["Ga", 0.9124, 0.5579, 0.8487], ["Ga", 0.4962, 0.7862, 0.8872], ["O", 0.4137, 0.0723, 0.6609], ["O", 0.5024, 0.5102, 0.6102], ["Ba", 0.5993, 0.1851, 0.8669], ["Ga", 0.7398, 0.7612, 0.7348], ["Ga", 0.8852, 0.583, 0.6951], ["O", 0.5115, 0.0159, 0.965], ["Ga", 0.3023, 0.9665, 0.758], ["O", 0.6894, 0.8391, 0.6081], ["O", 0.063, 0.3207, 0.9068], ["Ba", 0.9473, 0.5943, 0.7687], ["O", 0.0, 0.9903, 0.965], ["O", 0.3748, 0.6607, 0.8164], ["Ga", 0.4382, 0.5821, 0.7259], ["O", 0.4202, 0.9606, 0.8381], ["O", 0.3282, 0.1674, 0.6082], ["O", 0.568, 0.7789, 0.7385], ["O", 0.7198, 0.4167, 0.705], ["O", 0.0466, 0.6144, 0.714], ["Ga", 0.2936, 0.8948, 0.6429], ["Ga", 0.9867, 0.851, 0.8837], ["Ba", 0.5151, 0.7186, 0.6489], ["O", 0.6606, 0.3213, 0.9662], ["O", 0.6258, 0.9743, 0.901], ["O", 0.9051, 0.9625, 0.8939], ["Ga", 0.7674, 0.9828, 0.875], ["O", 0.279, 0.6029, 0.717], ["Ba", 0.2924, 0.3131, 0.9243], ["O", 0.8263, 0.9511, 0.7127], ["O", 0.1783, 0.9518, 0.8734], ["O", 0.6195, 0.8224, 0.857], ["O", 0.5047, 0.0104, 0.6109], ["O", 0.866, 0.6943, 0.8613], ["Ba", 0.2333, 0.3182, 0.795], ["Ga", 0.1284, 0.4334, 0.734], ["O", 0.5963, 0.5551, 0.7429], ["Ga", 0.0234, 0.9683, 0.7761], ["Ga", 0.9515, 0.9148, 0.6916], ["O", 0.9759, 0.4839, 0.9644], ["Ba", 0.6297, 0.1346, 0.6989], ["O", 0.9914, 0.4875, 0.609], ["Ga", 0.6743, 0.1407, 0.6307], ["O", 0.7001, 0.0132, 0.6544], ["O", 0.8323, 0.1613, 0.8589], ["O", 0.9964, 0.2924, 0.7103], ["O", 0.1312, 0.898, 0.6624], ["Ba", 0.7591, 0.7758, 0.8184], ["O", 0.1601, 0.8366, 0.6116], ["Ga", 0.9896, 0.3301, 0.8734], ["O", 0.503, 0.5119, 0.9643], ["Ga", 0.2481, 0.1981, 0.733], ["O", 0.1215, 0.4002, 0.8438], ["O", 0.1303, 0.043, 0.7076], ["O", 0.6661, 0.8365, 0.9652], ["Ga", 0.9795, 0.7901, 0.6368], ["O", 0.3239, 0.6634, 0.6113], ["Ba", 0.5099, 0.3577, 0.6476], ["O", 0.8565, 0.7304, 0.7079], ["O", 0.0611, 0.4232, 0.7696], ["O", 0.0014, 0.0118, 0.6091], ["O", 0.1469, 0.3181, 0.965], ["O", 0.3204, 0.1476, 0.7637], ["Ga", 0.5607, 0.4307, 0.713], ["O", 0.1622, 0.8289, 0.9659], ["Ga", 0.1737, 0.1716, 0.6234], ["Ga", 0.0051, 0.8306, 0.951], ["O", 0.9922, 0.7593, 0.9164], ["O", 0.0573, 0.1312, 0.7538], ["O", 0.0019, 0.0459, 0.8087], ["O", 0.9169, 0.6075, 0.6568], ["O", 0.877, 0.8769, 0.6549], ["Ga", 0.2456, 0.8512, 0.8557], ["O", 0.4072, 0.2426, 0.707], ["O", 0.4306, 0.9215, 0.7766], ["O", 0.5012, 0.5409, 0.6911], ["O", 0.8417, 0.8068, 0.7675], ["O", 0.3051, 0.7218, 0.8751], ["Ga", 0.2664, 0.0886, 0.6796], ["O", 0.3404, 0.167, 0.9651], ["O", 0.4642, 0.6414, 0.9128], ["O", 0.1576, 0.3225, 0.6089], ["O", 0.3346, 0.9237, 0.7215], ["Ba", 0.7575, 0.5017, 0.9244], ["Ga", 0.5972, 0.9296, 0.7615], ["Ga", 0.9112, 0.1255, 0.7312], ["O", 0.8475, 0.6576, 0.6096], ["Ba", 0.8684, 0.1128, 0.9377], ["O", 0.6704, 0.3358, 0.6072], ["Ga", 0.2387, 0.7474, 0.7043], ["Ba", 0.1192, 0.4537, 0.6529], ["Ga", 0.4669, 0.8593, 0.8128], ["Ga", 0.508, 0.6791, 0.9496], ["Ba", 0.8617, 0.2154, 0.8019]]}, "definitions": "The barrier for holes is the channel's valence edge less the insulator's, and that for electrons is the insulator's conduction edge less the channel's. By our own rule, the glass's valence edge passes over one filled level for every 20 anions, which in oxides usually puts it 0.2 to 0.7 eV under the highest, and with nitrogen can put it further. Its conduction edge passes over up to as many empty levels that are spread over fewer than ten atoms.", "run_times": ["r²SCAN and HSE06 on the channel's crystal (8 atoms): 8 s on 16 vCPUs (Intel Xeon).", "melt, quench and vibrations of the glass with PET-MAD, 6 runs (113 atoms): 2,467 to 2,678 s each on 4 vCPUs (AMD EPYC).", "r²SCAN relaxation of the glass in the DFT code, 6 runs (113 atoms): 236 to 598 s each on 16 vCPUs (AMD EPYC, Intel Xeon).", "levels of the glass in the DFT code, once with HSE06 and twice with dielectric-dependent PBE0, 6 runs (113 atoms): 511 to 1,018 s each on 16 vCPUs (AMD EPYC, Intel Xeon).", "melt and quench of the insulator on the channel with PET-MAD, 10 runs (281 atoms): 653 to 2,136 s each on 16 vCPUs (AMD EPYC, Intel Xeon).", "r²SCAN relaxation of the stack in the DFT code, 10 runs (377 atoms): 212 to 512 s each on 16 vCPUs (Intel Xeon)."]}